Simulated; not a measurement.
{"formula": "ZrMn6Sn4Ge2", "space_group": "P6/mmm", "property": "Bader charges", "method": {"name": "r²SCAN, with Bader's analysis of the density", "program": "our DFT code", "known_error": "In our tests on over 100 crystals, our DFT code's and VASP's mean charges of an element differed by 0.01 e in the median, and by about 0.3 e at most, in perchlorates, where our DFT code's match a calculation with all the electrons."}, "notes": ["Sites are numbered by element in the order of the structure's list, and are given only where an element's atoms differ by 0.05 e or more.", "A Bader charge is not an oxidation state: in a salt it's usually smaller, and in an alloy it also counts how the atoms share the space.", "Our own script averages the atoms' charges, and gives any maximum of the density on a bond between two like atoms of a non-metal or metalloid to those atoms.", "Electrons between the atoms, as in an electride, count as an atom's unless the density has a maximum there.", "The values leave out spin–orbit coupling.", "The remaining notes are on the crystal's structure and ground state.", "r²SCAN puts grey tin, the reference for Sn, about 0.1 eV per atom too far below white tin, the metal (against the real difference in Mehl et al., arXiv:2010.07168). So a metal's formation energy can be about 0.1 eV too high for each Sn atom, as our fit to measured intermetallics also finds, with a wide scatter. That changes its energy above the hull only where elemental Sn is a competing phase.", "r²SCAN can give a metal moments that are too large, or that the real one lacks, and can choose the wrong order.", "r²SCAN's large moments on Mn made several metals' volumes over 5% too large in our tests."], "structure": {"cell": {"a": 5.432, "c": 8.771}, "sites": [["Zr", "1a", 0, 0, 0], ["Mn", "6i", 0.5, 0, 0.2287], ["Sn", "2d", "1/3", "2/3", 0.5], ["Sn", "2e", 0, 0, 0.3309], ["Ge", "2c", "1/3", "2/3", 0]], "relaxed_in": "r²SCAN", "starting_structure": "a guess, made by putting other elements into another crystal's structure, and relaxing or resizing it with learned potentials"}, "values": {"mean_charges_e": {"Zr": 1.49, "Mn": 0.29, "Sn": -0.33, "Ge": -0.95}, "charges_of_unlike_sites_e": {"Sn1": -0.2, "Sn2": -0.46}, "mean_basin_volumes_Å3": {"Zr": 15.8, "Mn": 13.0, "Sn": 22.8, "Ge": 19.5}}, "ground_state": {"method": "r²SCAN", "program": "our DFT code", "energy_above_hull_meV_per_atom": 34, "magnetic_order": "antiferromagnetic"}, "run_times": {"this_property": ["Our DFT code, r²SCAN single point with Bader charges (26 atoms, 300 k-points, spin-polarised): 57 s on 16 vCPUs (AMD EPYC)."]}}